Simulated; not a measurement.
{"film": "amorphous SiOₓ with x = 1.5", "guest": "Zn", "method": "Plane-wave PAW DFT in our DFT code, at Γ, in fixed periodic cells with one added atom of the guest. Many starts were proposed by a learned potential, and r²SCAN found every structure here, with a cutoff of 330 eV, coarse grids and a held total spin. Energies are single points at those structures, with a free spin and the program's search for lower electronic states, in r²SCAN, r²SCAN+rVV10 and PBEsol at 570 eV, and in HSE06 and DD-PBE0 at 510 eV. (The cutoffs are smooth, and the program's warnings quote their upper ends, 10% higher.) Another method may prefer another site, spin or path than r²SCAN's. DD-PBE0 is PBE0 with 1/ε∞ of exact exchange, here 0.39. A full shell with a wide gap was tested for a magnetic state only in r²SCAN. There is no spin–orbit coupling, and no thermal or zero-point term. A cell's highest filled and lowest empty Kohn–Sham levels are given where they lie at the guest, shifted for its images, which can put them outside the gap.", "cells": "The film is modelled by 5 periodic cells, with no surface, which were chosen from 12 for a low energy and a wide gap. Each was built from chosen groups, with no dangling bond, by Wooten, Winer and Weaire's bond switching on our own rough springs, at a chosen 2.2 g/cm³, so its chemistry is assumed, and a deposited film has more defects. The learned potential PET-MAD-S 1.6 then relaxed each, with or without a brief anneal, and kept whichever of 60 or more local disturbances lowered it, and r²SCAN+rVV10 relaxed it to zero stress. This record uses 2 of them.", "check_against_measurements": "We found no measured energy of solution or charge level to check these against. Ten ions' bonds in silica, two silicate glasses and As₂Se₃ were a mean of 3.7% from those in X-ray absorption, and mostly too long, which missed our mark of 3%. The measured ions have compensating charges nearby, which these lack, and six are in a glass of another composition.", "known_errors": "Cells scatter by a median 0.14 eV, and in 10 trials another seed's first search moved the stablest energy by a mean of 0.15 eV (each about 6% of a typical one), and at worst by 0.65 eV. In cells four times as large, 9 energies at charge +1 moved by a mean of 0.02 eV (about 1%), 16 at +2 by 0.10 eV (2%), and 10 at higher charges by 0.25 eV (5%), and at worst by 0.53 eV. About a tenth of charged sites have a potential that is centred away from the guest, and can be further off. VASP's r²SCAN, at the same structures, differed from 21 energies of solution by a mean of 0.04 eV (1.5%). A search twice as hard found a site over 0.1 eV lower for 16 of 81 charges, and ended that much higher for 3. Real films have rarer and deeper sites, and other defects, than a few small cells do, and their density may differ.", "film_alone": {"atoms_in_a_cell": {"Si": 44, "O": 66}, "density_g_per_cm3": 2.22, "r²SCAN_permittivity_at_Γ_as_a_median_of_three_cells": {"static": 4.45, "optical": 2.58}, "gap_at_Γ_eV": {"r²SCAN": 3.25, "r²SCAN+rVV10": 3.2, "PBEsol": 2.83, "HSE06": 4.02, "DD-PBE0": 5.84}}, "definitions": "An energy of solution is that of moving one atom from its own crystal (hcp Zn, relaxed in each semilocal method on a dense mesh), or from the vacuum, to the lowest site found in a cell. Any electrons go to or from the middle of that method's gap. A real contact sets another Fermi level, and each eV higher adds the charge × 1 eV, so a negative energy needn't mean that the metal dissolves. A charge is the whole cell's, and needn't be the guest's oxidation state. Its images are corrected by Kumagai and Oba's scheme. Charges from 0 to +2 were tried. A learned potential relaxed over 100 starts in a cell, in its voids and its bonds, and at each charge r²SCAN relaxed the lowest few and some others. The guest replaces no atom, so a slow reaction with the film could end lower. A charge has values only if r²SCAN leaves no loose electron, hole or spin in the film in at least half of the cells, though the film's own bonds may take up or give a pair of electrons. A level under 0 or over the gap lies in a band. Two of the film's atoms count as bonded up to 0.33 Å over their covalent radii's sum, unless both are Si, Ge, B or P and they share two or more N, O or C neighbours. A bond is listed as broken or made only if their distance also changes by over 0.5 Å, and a metal's contacts with metals, Si or Ge aren't listed.", "stablest_charge_at_mid-gap": {"r²SCAN": "0", "r²SCAN+rVV10": "0", "PBEsol": "0", "HSE06": "0", "DD-PBE0": "0"}, "its_mean_energy_of_solution_eV": {"from_its_crystal": {"r²SCAN": 1.36, "r²SCAN+rVV10": 1.31, "PBEsol": 1.43}, "from_the_free_atom": {"r²SCAN": -0.11, "r²SCAN+rVV10": -0.38, "PBEsol": -0.16, "HSE06": 0.14, "DD-PBE0": 0.15}}, "mean_charge_levels_over_the_valence_edge_eV": {"r²SCAN": {"+2/0": 0.41}, "r²SCAN+rVV10": {"+2/0": 0.4}, "PBEsol": {"+2/0": 0.25}, "HSE06": {"+2/0": 0.85}, "DD-PBE0": {"+2/0": 1.86}}, "methods_agree_on": {"the_stablest_charge": true, "the_sign_from_its_crystal": true, "the_sign_from_the_free_atom": false}, "by_charge": {"0": {"mean_from_its_crystal_eV": {"r²SCAN": 1.36, "r²SCAN+rVV10": 1.31, "PBEsol": 1.43}, "mean_from_the_free_atom_eV": {"r²SCAN": -0.11, "r²SCAN+rVV10": -0.38, "PBEsol": -0.16, "HSE06": 0.14, "DD-PBE0": 0.15}, "r²SCAN_lowest_sites": {"cell 1": {"from_its_crystal_eV": 1.38, "the_same_in_VASP_6.6.1_eV": 1.37, "film's_bonds_changed": "none", "neighbours_Å": "none (the nearest is O at 3.04)", "cell's_moment_μB": 0, "highest_filled_level": {"over_the_film's_valence_edge_eV": 0.29, "share_on_the_guest": 0.72}, "atoms_within_3.6_Å_of_the_guest_xyz": "O -1.86 -1.90 -1.46; O 2.98 0.58 -0.74; O -1.98 1.90 -1.64; O 1.86 -2.51 1.34; O 2.35 2.16 1.19; O 0.22 2.04 2.78; Si -1.41 1.15 -2.98; Si -1.59 -1.18 -2.92"}, "cell 2": {"from_its_crystal_eV": 1.34, "film's_bonds_changed": "none", "neighbours_Å": "none (the nearest is O at 2.87)", "cell's_moment_μB": 0, "atoms_within_3.6_Å_of_the_guest_xyz": "O 2.71 -0.38 -0.85; O -2.17 0.64 1.81; Si -2.38 -1.01 1.65; Si 2.88 -0.98 0.69; O -2.91 -1.44 0.15; Si 2.22 0.62 2.35; O 0.65 -2.81 2.03; O 0.97 3.32 0.81; O 1.02 0.23 3.43"}}}, "+1": {"mean_from_its_crystal_eV": {"r²SCAN": 2.83, "r²SCAN+rVV10": 2.74, "PBEsol": 2.93}, "mean_from_the_free_atom_eV": {"r²SCAN": 1.35, "r²SCAN+rVV10": 1.05, "PBEsol": 1.34, "HSE06": 1.65, "DD-PBE0": 1.5}, "r²SCAN_lowest_sites": {"cell 1": {"from_its_crystal_eV": 2.69, "the_same_in_VASP_6.6.1_eV": 2.71, "charge_correction_in_that_eV": 0.36, "film's_bonds_changed": "none", "neighbours_Å": "O 2.11, O 2.12, O 2.47", "cell's_moment_μB": 1.0, "guest's_Hirshfeld_moment_μB": 0.56, "highest_filled_level": {"over_the_film's_valence_edge_eV": 0.07, "share_on_the_guest": 0.55}, "lowest_empty_level": {"over_the_film's_valence_edge_eV": 1.32, "share_on_the_guest": 0.45}, "atoms_within_3.6_Å_of_the_guest_xyz": "O 2.00 -0.55 0.34; O -0.58 0.99 1.79; O -0.28 2.13 -1.22; O -0.78 -2.55 -1.13; Si -2.27 1.19 1.68; O -2.36 -1.95 0.83; Si 2.52 -1.81 -0.70; O -2.42 2.09 0.32; O 0.32 0.61 -3.20; Si 0.68 -2.72 -1.83; Si 3.16 0.44 1.13; Si 0.59 2.08 -2.61; Si -1.45 3.07 -0.52; Si 0.42 1.77 2.91"}, "cell 2": {"from_its_crystal_eV": 2.96, "charge_correction_in_that_eV": 0.35, "film's_bonds_changed": "none", "neighbours_Å": "O 2.10, O 2.13", "cell's_moment_μB": 1.0, "guest's_Hirshfeld_moment_μB": 0.66, "lowest_empty_level": {"over_the_film's_valence_edge_eV": 0.28, "share_on_the_guest": 0.59}, "atoms_within_3.6_Å_of_the_guest_xyz": "O -0.56 -0.17 -2.02; O 1.01 -1.85 0.26; Si 0.72 0.31 -3.00; O 3.01 -0.60 -0.80; Si 2.69 -1.78 0.24; Si 0.06 -3.28 0.40; Si -1.82 -1.14 -2.54; Si 2.71 0.60 -1.86; O 2.42 2.04 1.24; O -0.17 0.20 3.47; O -3.04 -0.87 -1.55"}}}, "+2": {"mean_from_its_crystal_eV": {"r²SCAN": 3.79, "r²SCAN+rVV10": 3.7, "PBEsol": 3.76}, "mean_from_the_free_atom_eV": {"r²SCAN": 2.32, "r²SCAN+rVV10": 2.02, "PBEsol": 2.18, "HSE06": 2.47, "DD-PBE0": 2.27}, "r²SCAN_lowest_sites": {"cell 1": {"from_its_crystal_eV": 3.68, "the_same_in_VASP_6.6.1_eV": 3.73, "charge_correction_in_that_eV": 1.39, "film's_bonds_changed": "none", "neighbours_Å": "O 1.94, O 1.94, O 1.97, O 2.10", "cell's_moment_μB": 0, "atoms_within_3.6_Å_of_the_guest_xyz": "O 0.53 -1.48 1.14; O 0.93 1.57 0.67; O -0.42 -0.74 -1.77; O -2.00 0.58 -0.32; Si -2.15 -0.55 -1.59; Si 0.12 2.98 0.06; Si 1.88 -1.11 2.14; Si 2.01 1.24 2.01; Si -2.08 2.29 -0.32; Si -0.16 -3.03 1.09; O -1.60 -2.89 0.44; Si 0.46 -1.41 -3.08"}, "cell 2": {"from_its_crystal_eV": 3.9, "charge_correction_in_that_eV": 1.15, "film's_bonds_changed": {"broken": {"Si–Si": 1}, "made": {"Si–O": 1}}, "neighbours_Å": "O 2.17, O 2.34, Si 2.47", "cell's_moment_μB": 0, "lowest_empty_level": {"over_the_film's_valence_edge_eV": 1.26, "share_on_the_guest": 0.3}, "atoms_within_3.6_Å_of_the_guest_xyz": "O 2.16 -0.19 0.08; O 1.01 0.02 -2.11; Si -1.79 -0.33 1.67; Si 2.56 -0.18 -1.55; Si 2.61 -0.70 1.66; O -3.10 -0.95 0.90; O -2.11 1.11 2.39; Si 0.24 0.82 -3.37; O -1.32 0.41 -3.23"}}}}, "doubts": ["Some of these results are doubtful; see the notes after them."], "notes_on_the_results": {"doubts": ["No lower charge than the stablest was tried."]}, "run_times": ["relaxations with a learned potential, and not DFT, 12 runs (111 atoms): 4 to 25 s each on one shared H100.", "relaxations at each charge, in r²SCAN at the searches' cutoff, in our DFT code, 2 runs (111 atoms): 1,186 to 2,152 s each on 8 vCPUs (AMD EPYC, AMD EPYC 9755).", "single points in r²SCAN, then r²SCAN+rVV10, then PBEsol, with the search for lower states, in our DFT code, 8 runs (110 to 111 atoms): 56 to 254 s each on 8 vCPUs (AMD EPYC, Intel Xeon).", "single points in HSE06, then DD-PBE0, with the search for lower states, in our DFT code, 2 runs (110 atoms): 13 to 14 s each on one H200.", "single points in HSE06, then DD-PBE0, with the search for lower states, in our DFT code, 6 runs (111 atoms): 135 to 686 s each on 16 vCPUs (AMD EPYC, Intel Xeon).", "relaxations of the film with the guest taken out, in r²SCAN at the searches' cutoff, in our DFT code, 2 runs (110 atoms): 120 to 193 s each on 4 vCPUs (AMD EPYC, Intel Xeon).", "single points in r²SCAN, with the search for lower states, in our DFT code (110 atoms): 30 s on 8 vCPUs (AMD EPYC).", "the free atom in r²SCAN, in our DFT code (1 atoms): 19 s on 8 vCPUs (AMD EPYC).", "the free atom in r²SCAN+rVV10, in our DFT code (1 atoms): 18 s on 8 vCPUs (AMD EPYC).", "the free atom in PBEsol, in our DFT code (1 atoms): 8 s on 8 vCPUs (AMD EPYC).", "the free atom in HSE06, in our DFT code (1 atoms): 29 s on 8 vCPUs (AMD EPYC).", "the free atom in DD-PBE0, in our DFT code (1 atoms): 60 s on 8 vCPUs (Intel Xeon).", "the guest's own crystal, relaxed in r²SCAN, in our DFT code (2 atoms): 11 s on 8 vCPUs (AMD EPYC).", "the guest's own crystal, relaxed in r²SCAN+rVV10, in our DFT code (2 atoms): 12 s on 8 vCPUs (AMD EPYC).", "the guest's own crystal, relaxed in PBEsol, in our DFT code (2 atoms): 8 s on 8 vCPUs (AMD EPYC)."]}